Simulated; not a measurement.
{"formula": "BaCa2Bi2O7", "space_group": "I4/mmm", "property": "relaxed structure and formation energy", "method": {"name": "r²SCAN", "program": "dft", "known_error": "On oxides and halides in our tests, it missed measured formation enthalpies by 0.07 eV per atom and volumes by 1% on average. Its competing phases and elements may have used any of our builds. Put on one zero, their energies agreed within 0.13 meV per atom in nine of ten, but about one magnetic run in fifty ended in another state."}, "notes": ["A learned potential took the relaxation's first steps, and DFT finished it. No distortion of lower symmetry was looked for, except any that an order of spins or orbitals brings, so the crystal may be unstable against one.", "The values with spin–orbit coupling rest on a further run, with no atom moved. All the others leave it out. In our tests on four compounds of Pb, formation energies lay 0.12 eV per atom below measured enthalpies on average without the coupling, and 0.03 below with it.", "The hull is built from a list of measured and predicted phases of these elements, in the same method. Most of those were relaxed by a learned potential and then loosely by DFT, which in a few left the potential's cell as it was.", "Without spin–orbit coupling, which lowers free atoms of Tl, Pb, Bi and Po, the cohesive energy is too high.", "The states at the Fermi level are averaged over about 0.1 eV.", "A label such as O1 counts that element's sites, in the structure's order.", "The formation energy is relative to bcc Ba, fcc Ca, rhombohedral Bi and O₂ molecules.", "Our list of phases has no other structure of this formula, so none was compared."], "caution": "Some of these results are doubtful; see the notes after them.", "structure": {"cell": {"a": 4.508, "c": 18.85}, "sites": [["Ba", "2a", 0, 0, 0], ["Ca", "4d", 0, 0.5, 0.25], ["Bi", "4e", 0, 0, 0.3867], ["O", "2b", 0, 0, 0.5], ["O", "4e", 0, 0, 0.2686], ["O", "8g", 0, 0.5, 0.1162]], "relaxed_in": "r²SCAN", "before_relaxation": {"source": "a calculated one from the Alexandria database", "space_group": "Imm2", "cell": {"a": 4.56, "b": 19.075, "c": 4.565}, "sites": [["Ba", "2a", 0, 0, 0], ["Ca", "4d", 0, 0.2502, 0.4804], ["Bi", "4d", 0, 0.3864, 0.9833], ["O", "2b", 0, 0.5, 0.9638], ["O", "4d", 0, 0.1169, 0.4781], ["O", "4d", 0, 0.2685, 0.9803], ["O", "4d", 0, 0.383, 0.4793]]}}, "values": {"formation_energy_eV_per_atom": -2.117, "energy_above_hull_meV_per_atom": 102, "cohesive_energy_eV_per_atom": 4.67, "band_gap_eV": 0.0, "states_at_fermi_level_per_eV_per_atom": 0.15, "unenhanced_sommerfeld_coefficient_mJ_per_K2_per_mol_of_atoms": 0.36, "density_g_per_cm3": 6.48, "volume_Å3_per_atom": 15.96, "magnetic_order": "none", "formation_energy_with_spin_orbit_eV_per_atom": -2.036, "band_gap_with_spin_orbit_eV": 0.0, "states_at_fermi_level_with_spin_orbit_per_eV_per_atom": 0.15, "dimensions_of_bonding": 3, "is_polar": false, "nearest_neighbours_Å": {"Bi–O": 2.14, "Ca–O": 2.28, "Ba–O": 3.14}, "neighbours": {"Ba": "12 O (8 at 3.14 and 4 at 3.19 Å) [BaO₁₂ cuboctahedron]", "Ca": "6 O (4 at 2.28 and 2 at 2.52 Å) [CaO₆ octahedron, uneven bonds, angles 81 to 99°]", "Bi": "6 O (1 at 2.14, 1 at 2.23 and 4 at 2.25 Å) [BiO₆ octahedron]", "O1": "2 Bi at 2.14 Å (180° apart) and 4 Ba at 3.19 Å", "O2": "1 Bi at 2.23 Å and 4 Ca at 2.28 Å", "O3": "2 Bi at 2.25 Å (177° apart), 1 Ca at 2.52 Å and 2 Ba at 3.14 Å"}, "shortest_distances_of_other_pairs_Å": {"Ca–Ca": 3.19, "Ca–Bi": 3.42, "Ba–Bi": 3.84}, "lowest_mixture_of_other_formulas": [{"formula": "Ba3CaBi2O9", "space_group": "Immm", "share_of_atoms": 0.417, "formation_energy_eV_per_atom": -2.241, "structure_is_from": "the Materials Project"}, {"formula": "CaBi2O4", "space_group": "C2/c", "share_of_atoms": 0.292, "formation_energy_eV_per_atom": -1.875, "structure_is_from": "the Materials Project"}, {"formula": "Ca4Bi2O9", "space_group": "P2_1/c", "share_of_atoms": 0.208, "formation_energy_eV_per_atom": -2.258, "structure_is_by_analogy": true}, {"formula": "CaO", "space_group": "Fm-3m", "share_of_atoms": 0.083, "formation_energy_eV_per_atom": -3.219, "structure_is_from": "the Materials Project"}], "energy_above_that_mixture_meV_per_atom": 102}, "notes_on_the_results": {"notes": ["The crystal's relaxation began in space group Imm2 with 12 atoms in the primitive cell, and ended within 0.03 Å of the higher symmetry of space group I4/mmm.", "Through its 12 O, Ba shares faces with 4 Ba and 8 Bi, and corners with 4 Ba and 8 Ca. Through its 6 O, Ca shares edges with 4 Ca and 4 Bi, and corners with 4 Ba and 4 Ca (Ca–O–Ca 162°). Through its 6 O, Bi shares faces with 4 Ba, edges with 4 Ca, and corners with 5 Bi (Bi–O–Bi 177 to 180°).", "No moments survive from a start with parallel spins.", "By the formula's charges, its Bi has a partly filled s shell, so in the real crystal those ions may split into two valences and open a gap. In our tests BaBiO₃, SrBiO₃ and BiO₂ were metals with one Bi site, but had gaps in lower forms with two."]}, "run_times": {"relaxation_and_ground_state": ["The learned potential PET-MAD, first guess at the structure, which DFT may not use (12 atoms): 13 s on 4 vCPUs (AMD EPYC).", "r²SCAN single point, 3 runs (12 atoms): from 15 s (100 k-points, light settings) to 20 s (100 k-points, spin-polarised, light settings) on 4 vCPUs (AMD EPYC), summing to 52 s.", "r²SCAN relaxation, 3 runs (12 atoms): from 16 s (200 k-points, 4 steps) to 23 s (512 k-points, 3 steps) on 16 vCPUs (AMD EPYC), summing to 56 s.", "r²SCAN single point with band energies (12 atoms, 243 k-points, bands at 220 k-points): 14 s on 16 vCPUs (AMD EPYC).", "r²SCAN single point with density of states (12 atoms, 147 k-points, 1,176-point k-mesh for the density of states): 19 s on 16 vCPUs (AMD EPYC).", "r²SCAN+SOC single point with density of states (12 atoms, 147 k-points, 1,176-point k-mesh for the density of states): 62 s on 16 vCPUs (AMD EPYC).", "Together these used 45 vCPU-minutes."]}}